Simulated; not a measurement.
{"formula": "CmB3O6", "space_group": "C2/c", "property": "band gap", "method": {"name": "HSE06, without phonons or spin–orbit coupling, but for the values that name the coupling", "program": "dft", "known_error": "We have no test on such magnets, and in our tests on four magnetic dioxides of actinides HSE06 missed the measured gap by 0.3 eV on average."}, "notes": ["That is with the moments along c, and is only an estimate, since a magnet's band edges may be other states in the two methods.", "Coordinates of k are in the reciprocal axes of the conventional cell.", "The remaining notes are on the crystal's structure and ground state.", "Nearly all the compounds of Cm from which the hull is built are copies of like elements' compounds, so a missing competing phase is likelier than usual.", "r²SCAN can choose the wrong magnetic order, or give one to a crystal that really has none."], "caution": "The crystal's structure or ground state is in some doubt; see the notes after the results.", "values": {"band_gap_eV": 6.88, "gap_type": "indirect", "valence_top_at": "zone-boundary point k = (0, 1, 0)", "conduction_bottom_at": "Γ", "least_direct_gap_eV": 6.92, "least_direct_gap_at": "zone-boundary point k = (0, 1, 0)", "band_gap_with_spin_orbit_eV": 6.26}, "structure": {"cell": {"a": 9.788, "b": 8.096, "c": 6.351, "beta": 126.61}, "sites": [["Cm", "4e", 0, 0.2011, 0.25], ["B", "4e", 0, 0.7791, 0.25], ["B", "8f", 0.2256, 0.4335, 0.085], ["O", "8f", 0.1019, 0.3131, 0.9929], ["O", "8f", 0.1054, 0.112, 0.7115], ["O", "8f", 0.2005, 0.411, 0.5027]], "relaxed_in": "r²SCAN", "starting_structure": "a guess, made by putting other elements into another crystal's structure, with its cell estimated from like compounds, by learned potentials and a fit to DFT's volumes"}, "ground_state": {"method": "r²SCAN", "program": "dft", "energy_above_hull_meV_per_atom": 16, "band_gap_eV": 4.51, "band_gap_with_spin_orbit_eV": 3.89, "magnetic_order": "antiferromagnetic"}, "notes_on_the_results": {"notes": ["The gap with spin–orbit coupling is HSE06's, less the 0.62 eV that the coupling takes from the gap in r²SCAN on this structure.", "The remaining notes are on the crystal's structure and ground state.", "The crystal lies 16 meV per atom above another structure of this formula, one built by analogy with a form of NdB₃O₆, in space group Pnma."]}, "run_times": {"this_property": ["HSE06 single point with band energies (20 atoms, 3×3×3 k-mesh, bands at 5 k-points, spin-polarised): 2.8 min on 16 vCPUs (Intel Xeon)."]}}